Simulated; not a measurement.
{"formula": "Ba2AgAu3Sn4", "space_group": "P-4m2", "property": "Mössbauer parameters", "of": {"nucleus": "119Sn"}, "method": {"name": "r²SCAN", "program": "dft", "known_error": "In our tests its isomer shifts missed 27 measured ones by 0.12 mm/s on average, and its splittings were typically a quarter off, and too large for tin(II)."}, "notes": ["The parameters are for atoms at rest. Velocities are for the γ ray of 23.87 keV. The splitting has the sign of eQVzz, for the excited level's tabulated quadrupole moment Q of −132 mb (Stone, IAEA, INDC(NDS)-0833, 2021). A site's number counts its element's sites in the structure's order.", "The isomer shift is against CaSnO₃ or SnO₂, from the density at the nucleus by a straight line that is fitted to the measured shifts of 27 sites. How well it ranks similar crystals hasn't been tested.", "Spin–orbit coupling is left out, which can move the gradients at and beside Au and Sn. In our tests it moved some heavy elements' by next to nothing, and Bi's in Bi₂Se₃ by over half.", "Where the asymmetry is near 1, the signs and Vzz's axis say little."], "structure": {"cell": {"a": 4.823, "c": 11.333}, "sites": [["Ba", "2g", 0, 0.5, 0.2441], ["Ag", "1a", 0, 0, 0], ["Au", "1b", 0.5, 0.5, 0], ["Au", "2g", 0, 0.5, 0.6303], ["Sn", "1c", 0.5, 0.5, 0.5], ["Sn", "1d", 0, 0, 0.5], ["Sn", "2g", 0, 0.5, 0.8736]], "relaxed_in": "r²SCAN", "starting_structure": "a calculated one from the Alexandria database"}, "values": {"sites": {"Sn1": {"isomer_shift_mm_per_s": 2.23, "quadrupole_splitting_mm_per_s": 1.0, "Vzz_1e21_V_per_m2": -12.1, "asymmetry": 0, "Vzz_axis": "along c"}, "Sn2": {"isomer_shift_mm_per_s": 2.23, "quadrupole_splitting_mm_per_s": 1.02, "Vzz_1e21_V_per_m2": -12.3, "asymmetry": 0, "Vzz_axis": "along c"}, "Sn3": {"isomer_shift_mm_per_s": 1.97, "quadrupole_splitting_mm_per_s": 0.41, "Vzz_1e21_V_per_m2": -4.45, "asymmetry": 0.87, "Vzz_axis": "at right angles to c"}}, "mean_isomer_shift_mm_per_s": 2.1}, "ground_state": {"method": "r²SCAN", "program": "dft", "energy_above_hull_meV_per_atom": 0, "magnetic_order": "none"}, "notes_on_the_results": {"notes": ["By Löwdin's projections, Sn1's valence shell holds 1.56 s and 2.75 p electrons, of which the p orbital along the axis of Vzz holds 1.04 electrons, and the two across it 0.85 each on average; Sn2's valence shell holds 1.56 s and 2.75 p electrons, of which the p orbital along the axis of Vzz holds 1.04 electrons, and the two across it 0.85 each on average; Sn3's valence shell holds 1.51 s and 3.06 p electrons, of which the p orbital along the axis of Vzz holds 1.05 electrons, and the two across it 1.00 each on average. These counts move charge from anions to cations, so they compare only between sites with like neighbours, and to about 0.03 electron. In our tests an imbalance of under 0.2 electron followed the gradient poorly. In a few test crystals an s electron was worth about +3.6 mm/s of shift, and a p electron −0.4."]}, "run_times": {"this_property": ["r²SCAN single point with electric field gradients, 2 runs (10 atoms): 22 s (726 k-points) and 27 s (1,440 k-points) on 16 vCPUs (AMD EPYC).", "r²SCAN single point (10 atoms, 300 k-points): 48 s on 4 vCPUs (AMD EPYC).", "Together these used 16 vCPU-minutes."]}}